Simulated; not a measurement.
{"step": "Cu(CH3)* → Cu* + CH3*", "face": "θ-CuAl₂(001)", "about": "Part of a network of reactions for the thermal atomic layer deposition of CuAl2 on itself. The slab was cut from the crystal at rev-vdW-DF2's lattice (a = 6.044, c = 4.870 Å), and is 7.1 Å thick, with its lowest 55% of atoms held and Al outermost. In rev-vdW-DF2 it had the lowest surface energy of 29 endings of 9 low-index faces that aren't polar, each in its smallest cell, at chemical potentials midway between those of the film's equilibria with its two neighbouring solids. In rev-vdW-DF2's tests of this slab with Cl, CO and an adatom, a finer k-mesh than the energies' moved an energy of adsorption by up to 0.07 eV (5.8%), a wider cell (where the site was the same) by 0.02 eV (1.8%), and more held layers by 0.10 eV (8.0%), where the percentages are of those energies' mean size. The film is taken to be this form of the crystal, though it may grow in another, or be amorphous.", "method": "Plane-wave PAW DFT in our DFT code. rev-vdW-DF2 made the structures and vibrations, from starts that learned potentials proposed, and r²SCAN+rVV10, optB88-vdW and RPBE are single points on those structures. optB88-vdW is close kin to rev-vdW-DF2, so their agreement shows little, and RPBE has no dispersion, so it binds large fragments too weakly. A star marks what is adsorbed. Each fragment is alone in its cell on a clean face, where a film that grows is crowded and rough. Energies are electronic, with no zero-point energy unless they say so. The slab is Al64Cu24, with its lowest 48 atoms held, in a cell of 1.46 nm² by 25 Å, with a dipole correction. Its k-mesh is 3×3 for structures and 3×3 for energies, which are extrapolated from a Gaussian smearing of 0.2 eV. Each energy had a search for lower electronic states. rev-vdW-DF2's also tested for a magnet, and the other methods have spin only where it found one. Wavenumbers are with the slab held still, so by the reduced mass the stretch of a bond to one of its atoms is too low, by up to about half where that atom is much the lighter. Reactants and products are each at their lowest found, and apart, from runs that aren't among those timed here. Atoms count as bonded within 1.22 times the sum of their covalent radii plus 0.1 Å, and hollows of different stacking aren't told apart.", "search": "The learned potential PET-MAD began 18 scans and 40 guesses with the bonds half made, and refined the lowest, which it also tried at 24 other places. Another learned potential climbed from 32 copies of the lowest tops. DFT tried 2 of the lowest paths, and a lower one may exist. Moves between sites and conformers are taken to be faster than the step. One calculator jumped between all these structures, which is the likely cause of any warning on its trajectory's energy.", "known_errors": ["Against 15 barriers of small molecules on Ru, Rh, Ir and NiAl, derived from measurements (three are those of functionals that match molecular beams, one of them RPBE), the mean absolute error was 0.41 eV (46% of the mean size) in rev-vdW-DF2, 0.50 (55%) in r²SCAN+rVV10, 0.35 (39%) in optB88-vdW and 0.16 (18%) in RPBE. On average rev-vdW-DF2 put the 7 from the gas 0.56 eV (77%) too low, the 5 splittings on the surface 0.29 eV (31%) too low and the 3 recombinations 0.28 eV (22%) too high. In rev-vdW-DF2, 29 differences between them of over 0.2 eV (0.87 on average) were 58% off, and 86% had the right sign. So rev-vdW-DF2 missed our pass mark (0.2 eV and 25%, with differences under 50% off and 85% right in sign). RPBE met it. Trends between faces are barely tested. No measured case had a halogen, a precursor or a large ligand, or was on Mo or a silicide.", "In all 26 whole reactions that were checked against tabulated enthalpies (of metal halides, carbonyls and RuO₄), all four methods put the way from the gaseous precursor to the film too far uphill, by a mean 1.6 to 1.9 eV a molecule (47% to 57% of the mean size). Their spread doesn't show this error, and how it's shared among the steps is unknown.", "A random 162 steps were searched again on PET-MAD alone, about three times as hard and from another seed. In rev-vdW-DF2 its top was over 0.1 eV lower (about 14% of a typical barrier) in 24, and that much higher in 11. Only 10 of the lower ones were converged saddles that lead to the products, and those were at most 0.5 eV lower.", "As a test of the program alone, VASP made r²SCAN+rVV10 single points on the same structures for 1099 steps of smaller fragments without spin. Its barriers differed from our DFT code's by a mean 0.004 eV (0.6% of their mean size), and by at most 0.03."], "outcome": "The top is a saddle that was converged on DFT's forces, with a negative curvature along its mode. DFT relaxations from its two sides gave the structures before and after it. Those could stop at 0.05 eV/Å, so either may be a shelf and no true minimum.", "top_above_the_reactants_eV": {"rev-vdW-DF2": 0.31, "r²SCAN+rVV10": 0.22, "optB88-vdW": 0.24, "RPBE": 0.48, "range": "0.26 eV, 83% of their mean size (0.09 eV without RPBE)"}, "reaction_energy_eV": {"rev-vdW-DF2": -0.13, "r²SCAN+rVV10": -0.21, "optB88-vdW": -0.22, "RPBE": -0.04, "range": "0.18 eV, 120% of their mean size (0.09 eV without RPBE)", "signs": "agree"}, "rates": {"about": "By transition-state theory, at kT/h over the highest in free energy of the top and the two sides, with no tunnelling, diffusion or count of equivalent paths. Where two fragments meet, a constant is per site, and is to be multiplied by both coverages. The adsorbate's atoms vibrate harmonically on a rigid slab, with imaginary modes and those under 50 cm⁻¹ raised to that, which understates the entropy of what is loosely bound.", "°C": [200, 300, 400], "forward": {"rev-vdW-DF2_zero_point_change_to_the_top_eV": 0.0, "rev-vdW-DF2_prefactor_over_the_top_at_300_°C_per_s": "2.4e+11", "log10_rate_constant_per_s": {"rev-vdW-DF2": [8.1, 8.7, 9.1], "r²SCAN+rVV10": [9.1, 9.5, 9.8], "optB88-vdW": [8.9, 9.3, 9.6], "RPBE": [6.3, 7.2, 7.8], "range": [2.8, 2.3, 2.0], "range_without_RPBE": [1.0, 0.8, 0.7]}}, "backward": {"rev-vdW-DF2_zero_point_change_to_the_top_eV": -0.01, "rev-vdW-DF2_prefactor_over_the_top_at_300_°C_per_s": "1.0e+12", "log10_rate_constant_per_s": {"rev-vdW-DF2": [7.4, 8.2, 8.8], "r²SCAN+rVV10": [7.5, 8.3, 8.9], "optB88-vdW": [7.2, 8.1, 8.7], "RPBE": [6.6, 7.5, 8.2], "range": [0.9, 0.8, 0.7], "range_without_RPBE": [0.3, 0.2, 0.2]}}}, "in_rev-vdW-DF2": {"apart": {"Cu(CH3)*": "Cu to 4 Al and 1 Cu", "Cu*": "Cu to 4 Al and 2 Cu", "CH3*": "C to 1 Al"}, "along_the_path": {"before": {"eV_against_the_top_on_the_structures_mesh": -0.04, "parting_Cu1–C2_Å": 2.2, "bonded": "Cu to 4 Al and 2 Cu; C to 1 Al"}, "top": {"eV_against_the_top_on_the_structures_mesh": 0.0, "parting_Cu1–C2_Å": 2.6, "bonded": "Cu to 4 Al and 2 Cu; C to 1 Al"}, "after": {"eV_against_the_top_on_the_structures_mesh": -0.44, "parting_Cu1–C2_Å": 4.05, "bonded": "Cu to 6 Al and 2 Cu; C to 1 Al"}}, "at_the_top": {"bonds_to_the_slab_Å": {"Cu1–Al(s)": [2.34, 2.34, 2.36, 2.58], "Cu1–Cu(s)": [2.59, 2.59], "C2–Al(s)": [2.04]}, "own_bonds_Å": {"C2–H3": 1.1, "C2–H4": 1.1, "C2–H5": 1.1}, "bader_charge_e": "not given, as its basins were doubtful", "work_function_eV": {"clean": 4.06, "with_it": 4.12}, "d_band_centre_of_the_bonded_atoms_when_clean_eV": -3.8, "largest_move_of_a_slab_atom_Å": 0.75, "wavenumbers_cm-1": "59 89 120 156 189 196 420 576 599 1147 1376 1377 2900 2971 2990", "structure_Å": "Cu1 0.00 0.00 0.34; C2 -1.16 1.16 2.36; H3 -0.84 2.11 2.83; H4 -2.11 0.84 2.83; H5 -0.40 0.40 2.62; Al(s) -0.18 0.18 -2.22; Cu(s) -2.17 -0.74 -0.88; Cu(s) 0.74 2.17 -0.88; Al(s) -1.66 1.67 0.45; Al(s) -0.42 -2.30 0.38; Al(s) 2.30 0.42 0.38"}}, "doubts": ["Some of these results are doubtful; see the notes after them."], "notes_on_the_results": {"doubts": ["Cu* moves distant atoms of the slab by up to 0.63 Å, so its energy may include a change of the face itself.", "On a rigid slab the saddle has no imaginary mode, so its lowest one is left out of the rates."]}, "run_times": ["a search for a fragment's poses with the learned potential PET-MAD (93 atoms): 284 s on 16 vCPUs (AMD EPYC).", "a search for a step's saddles with the learned potential PET-MAD (93 atoms): 1,578 s on 16 vCPUs (AMD EPYC).", "rev-vdW-DF2 search for a saddle and its ends in our DFT code, with the learned potential PET-MAD choosing the steps, 2 runs (93 atoms): 1,056 to 1,162 s each on 16 vCPUs (AMD EPYC).", "rev-vdW-DF2 relaxation of a slab in our DFT code (88 atoms): 45 s on 16 vCPUs (AMD EPYC).", "rev-vdW-DF2 single point on a slab in our DFT code, with a search for lower electronic states, 3 runs (88 to 93 atoms): 29 to 332 s each on 16 vCPUs (AMD EPYC).", "r²SCAN+rVV10 single point on a slab in our DFT code, with a search for lower electronic states, 2 runs (88 to 93 atoms): 112 to 163 s each on 16 vCPUs (AMD EPYC).", "optB88-vdW single point on a slab in our DFT code, with a search for lower electronic states, 2 runs (88 to 93 atoms): 32 to 81 s each on 16 vCPUs (AMD EPYC).", "RPBE single point on a slab in our DFT code, with a search for lower electronic states, 2 runs (88 to 93 atoms): 34 to 65 s each on 16 vCPUs (AMD EPYC).", "searches for saddles and their ends with a learned potential, and not DFT (93 atoms): 45 s on one shared H100.", "rev-vdW-DF2 force constants of an adsorbate by finite differences in our DFT code (93 atoms): 892 s on 16 vCPUs (AMD EPYC)."]}